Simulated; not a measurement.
{"formula": "K2PrNpO6", "space_group": "Fm-3m", "property": "effective masses", "method": {"name": "r²SCAN without spin–orbit coupling or phonons, as the bare bands' conductivity masses, averaged over each edge's carriers at 300 K", "program": "Our DFT code and BoltzTraP2 26.3.1"}, "notes": ["The distance to the next band is the least at one k-point, among the states within 0.1 eV of the edge.", "Real 4f levels, which are left out, can lie within the gap, and then take the place of a band edge.", "Values are capped at 50 mₑ. A heavier mass is only rough, and the interpolation's noise can make it far too light.", "In reality an actinide's 5f bands are much changed by spin–orbit coupling and by correlation, which are left out, so the figures for any edge that is made of them are only a rough guide.", "Coordinates of k are in the reciprocal axes of the conventional cell.", "The remaining notes are on the crystal's structure and ground state.", "Pr is calculated as trivalent, with its 4f electrons held in the core, so their moment and levels are left out. Its PAW file is pslibrary's, regenerated with an added f projector that was set by agreement with VASP.", "With spin–orbit coupling a gap in r²SCAN is usually too narrow, so it needn't be nearer the real one than the gap without.", "The ground state's values with spin–orbit coupling are our DFT code's without it, plus the changes that VASP finds in r²SCAN, since our DFT code can't add it with our PAW files that hold 4f electrons in the core."], "caution": "Some of these results are doubtful; see the notes after them.", "values": {"electron_mass_mₑ": "over 50", "electron_density_of_states_mass_mₑ": 49, "effective_density_of_conduction_states_at_300_K_per_cm3": 8.7e+21, "conduction_bottom_at": "Γ", "distance_to_the_next_conduction_band_eV": 0.81, "hole_mass_mₑ": 2.1, "hole_density_of_states_mass_mₑ": 25, "effective_density_of_valence_states_at_300_K_per_cm3": 3.2e+21, "valence_top_at": "near k = (0.33, 0.33, 0)", "distance_to_the_next_valence_band_eV": 0.0}, "structure": {"cell": {"a": 8.755}, "sites": [["K", "8c", 0.25, 0.25, 0.25], ["Pr", "4a", 0, 0, 0], ["Np", "4b", 0.5, 0.5, 0.5], ["O", "24e", 0.2701, 0, 0]], "relaxed_in": "r²SCAN", "starting_structure": "a calculated one from the Alexandria database"}, "ground_state": {"method": "r²SCAN", "program": "our DFT code", "energy_above_hull_meV_per_atom": 32, "magnetic_order_without_4f_moments": "none"}, "notes_on_the_results": {"notes": ["The conduction band comes within 0.02 eV of its bottom at a point near k = (0.33, 0.33, 0) too.", "Electrons, whose edge lies at Γ: 2700 mₑ in all directions. Their band comes within 0.02 eV of that edge at a point near k = (0.33, 0.33, 0), where the gap counts as direct. Their density-of-states mass, with all bands and valleys, is 49.3 mₑ. At the edge's own wavevector, the next band lies 1.08 eV higher. Among the states within 0.1 eV of the edge, that vertical distance falls to about 0.81 eV.", "The gap of these bands, 1.48 eV, is well under HSE06's with spin–orbit coupling, 2.79, so their edges may be other states than the real ones, or have other shapes.", "The remaining notes are on the crystal's structure and ground state.", "Pr's filled 4f level can really lie above the anions' bands, and narrow the gap greatly. Pr is really tetravalent in oxides such as PrO₂, but is held trivalent here. By this crystal's formula, its anions need more than three electrons from each Pr, so it may really hold Pr⁴⁺, with another gap, a smaller volume and a lower energy.", "The ground state's band edges weren't searched for again with spin–orbit coupling, so its gap with that may be too wide."], "on_the_method": {"known_error": "We have no test on bands as narrow as its electrons', whose masses depend strongly on the functional, and whose real carriers often hop as small polarons."}}, "run_times": {"this_property": ["Our DFT code, r²SCAN single point with band energies, 4 runs (10 atoms, 4×4×4 k-mesh): from 6 s (bands at 1 k-point) to 13 s (bands at 64 k-points) on 4 vCPUs (Intel Xeon), summing to 38 s.", "Our DFT code, r²SCAN single point with band energies, 3 runs (10 atoms, 4×4×4 k-mesh): from 9 s (bands at 320 k-points) to 14 s (bands at 251 k-points) on 16 vCPUs (Intel Xeon), summing to 35 s.", "BoltzTraP2, band interpolation and Boltzmann transport (10 atoms, 7 bands, 419 irreducible k-points): 20 s on 4 vCPUs (AMD EPYC).", "Together these used 13 vCPU-minutes."]}}